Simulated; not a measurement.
{"formula": "LaCuOS", "space_group": "P4/nmm", "property": "point defect", "of": {"defect": "Zr on La's site"}, "method": {"name": "DD-RSH-CAM supercell at one k-point, with the atoms held where r²SCAN left them after a search in PBEsol, and corrected for its size", "program": "VASP 6.6.1, with our DFT code for the band gap and the permittivities, and pydefect 0.10.1 for the correction", "known_error": "Seventeen donors' levels were 0.19 eV from measured ones on average, but the six deeper than 0.1 eV were 0.4 off and the worst 1.7."}, "notes": ["Charges from +1 to −1 were calculated, in a supercell of 64 atoms whose images lie 11.3 Å apart. There, at one mean-value k-point, away from Γ, VASP relaxed ten defect structures with PBEsol, and then, with r²SCAN, the best at each charge that the defect held. A relaxation stops, often at its first step in the second functional, once it is predicted to gain under 4 meV more in the first or 8 meV in the second, and that gain is counted. One that runs out of steps may have up to 50 meV left. The size correction (after Kumagai and Oba) uses a static permittivity of 17 to 23 by axis.", "Where Zr has a partly filled d or f shell, its levels are less sure, since its structures and spins come from semilocal functionals, and a hybrid too can misplace such a shell. Much of the conduction-band bottom lies on La, whose 4f levels r²SCAN misplaces, so the defect's levels are less sure than usual.", "Each charge's spin was chosen at a k-point that splits degenerate levels, and in PBEsol unless another came close there, so a higher one may be the true one. Only the nearest neighbours are listed, so longer bonds may be left out.", "The remaining notes are on the crystal's structure and ground state.", "r²SCAN puts Cu's and Ag's filled d levels too high, so such a compound's gap is typically 0.6 to 1.1 eV too narrow, and can close."], "caution": "Some of these results are doubtful; see the notes after them.", "structure": {"origin_choice": 2, "cell": {"a": 3.98, "c": 8.536}, "sites": [["La", "2c", 0.25, 0.25, 0.3515], ["Cu", "2a", 0.75, 0.25, 0], ["O", "2b", 0.75, 0.25, 0.5], ["S", "2c", 0.25, 0.25, 0.8419]], "relaxed_in": "r²SCAN", "starting_structure": "a measured one from the Crystallography Open Database"}, "values": {"host_band_gap_eV": 3.54, "stable_charges": [1, 0, -1], "transition_levels": [{"charges": "+1/0", "above_valence_band_eV": 2.03, "below_conduction_band_eV": 1.51}, {"charges": "0/-1", "above_valence_band_eV": 2.53, "below_conduction_band_eV": 1.02}]}, "ground_state": {"method": "r²SCAN", "program": "our DFT code", "energy_above_hull_meV_per_atom": 0, "magnetic_order": "none"}, "notes_on_the_results": {"notes": ["VASP then ran DD-RSH-CAM on three of the defect's structures and on the perfect cell, with the atoms held. Those are the states that were stable in r²SCAN or might become so, with any other spin that lay lowest in PBEsol but that neither of the two could hold, and the hybrid hasn't tested any other charge. The valence-band top is the perfect cell's highest level, moved by r²SCAN's step from its k-point to the true top, and the gap of 3.5 eV is DD-RSH-CAM's by our DFT code. DD-RSH-CAM's share of exact exchange falls from 100% at short range to 15% at long range, which is the inverse of the crystal's electronic permittivity, and is half way between at 0.3 Å. In our tests DD-RSH-CAM gives Cu₂O its measured gap, but makes those of CuCl, CuBr and CuI 0.5 to 0.8 eV too wide.", "As the Fermi level rises through the gap, the defect's charge goes from +1 to 0, then −1. (+1/0) lies 2.03 eV above the valence-band top and 1.51 eV below the conduction-band bottom. (0/−1) lies 2.53 eV above the valence-band top and 1.02 eV below the conduction-band bottom.", "Counting from the valence-band top, the study from r²SCAN's energies, in HSE06's gap of 2.9 eV, has (+1/0) at 1.60 eV; (0/−1) at 1.99 eV. That puts (+1/0) 1.29 eV and (0/−1) 0.90 eV below HSE06's conduction-band bottom.", "At a charge of +1, it has 4 O at 2.04 Å, where La had 4 O at 2.36 Å and 4 S at 3.26 Å (of which 4 S are now 3.49 Å away), and lies 0.4 Å off the site, and 2 Cu atoms have moved 0.8 Å towards the defect's site. At a charge of 0, with one unpaired electron and 41% of the atoms' spin on one Zr, it has 4 O at 2.05 Å, where La had 4 O at 2.36 Å and 4 S at 3.26 Å (of which 4 S are now 3.62 Å away), and lies 0.5 Å off the site, and 2 Cu atoms have moved 1.1 Å towards the defect's site. At a charge of −1, it has 4 O at 2.06 Å, where La had 4 O at 2.36 Å and 4 S at 3.26 Å (of which 4 S are now 3.75 Å away), and lies 0.5 Å off the site, and 2 Cu atoms have moved 1.3 Å towards the defect's site.", "At a charge of +1, DD-RSH-CAM leaves a force of 1.1 eV/Å, net of any in the perfect cell, on an atom, so that state might gain up to some tenths of an eV by relaxing."]}, "run_times": {"this_property": ["Our DFT code, r²SCAN DFPT permittivity and Born charges with their ground state (8 atoms, 100 k-points, further k-points of its own for the field's response): 58 s on 4 vCPUs (Intel Xeon).", "Our DFT code, RPA@r²SCAN dielectric matrix at one q-point with its ground state (8 atoms, 4 k-points, 1,213 empty bands, 150 eV screening cutoff): 17 s on 16 vCPUs (Intel Xeon).", "Our DFT code, DD-RSH-CAM single point (8 atoms, 64 k-points): 32 s on 16 vCPUs (Intel Xeon).", "Our DFT code, r²SCAN single point (8 atoms, 64 k-points): 6 s on 4 vCPUs (AMD EPYC).", "Our DFT code, HSE06 single point (8 atoms, 64 k-points): 16 s on 16 vCPUs (AMD EPYC).", "Our DFT code, r²SCAN single point with band energies (8 atoms, 128 k-points, bands at 4 k-points): 6 s on 4 vCPUs (AMD EPYC).", "Our DFT code, r²SCAN DFPT Γ-point phonons, permittivity and Born charges with their ground state (8 atoms, 100 k-points, further k-points of its own for the field's response): 33 s on 16 vCPUs (AMD EPYC).", "pydefect, finite-size charge corrections, 11 runs: 2 to 4 s each on 4 vCPUs, summing to 29 s.", "Its runs, timed or not, include those on the perfect crystal, and the semilocal search for the defect's structures."]}}